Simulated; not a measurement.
{"material": "amorphous SiO₂/largely crystalline HfO₂ with an oxide layer of 75% Ga and 25% Ge", "family": "dipole layers between amorphous silica and largely crystalline hafnia", "design": {"dopant": "Ge", "codopant": "Ga", "share": 75}, "added_cations_1e14_per_cm2": {"Ga": 5.44, "Ge": 1.81}, "method": "Learned potentials made this structure. NEP89 quenched the two films, and PET-MAD relaxed them, and then, with every mass set to 25 u, melted the middle of the stack at 5000 K, held it at 3200 K for 4.5 ps, cooled it to 1400 K in 9 ps and then to 100 K, and relaxed it. r²SCAN at 500 eV (PAW, Γ point, dipole correction) then relaxed it for up to 12 steps, towards 0.12 eV/Å. Atoms tagged 0 stayed where the potentials put them, and those tagged 2 moved as one body. The undoped stacks' and crystalline oxides' values were calculated beforehand in the DFT code, with the same PAW files. A threshold shift is the vacuum step of a blank, which is the same stack with a layer of HfO₂, less this stack's.", "check_against_measurements": "This method missed its check: for six elements, differences between mean shifts were 0.32 V off, where 0.25 was allowed and predicting no change gives 0.44. That supports a large change's direction, and not its size. The other quantities are unchecked. No measured shift was compared for Ga. No measured shift was compared for Ge.", "limits": "There is no silicon channel, gate metal or fixed charge, and the layer was put at the interface by hand. The potentials have no explicit long-range electrostatics. PET-MAD's energies favour large dipoles more than r²SCAN's do, so it probably exaggerates differences between layers. The slab's free faces can set its gap. The melt's height is fixed by an assumed volume for each oxide, which the added thickness mostly repeats.", "note": "This is one small glass. Its step scatters from glass to glass by 0.6 to 1.2 V, depending on the layer, so only the mean of many is a prediction. A state's shares are as the DFT code divides it among the atoms, and another division would give other shares.", "zero_of_the_shifts": "The blank only adds HfO₂ to HfO₂, which should shift nothing, yet its vacuum step lies 0.26 ± 0.05 V from that of the stack with no layer, for an unknown cause. So the zero of these shifts is unsure by about that much, and those from the blank were mostly more negative than the measured ones.", "threshold_shift_of_all_cells_V": {"mean": 0.175, "standard_error": 0.072, "cells": 128, "mean_from_the_stack_with_no_layer": 0.44}, "r2SCAN": {"vacuum_step_hafnia_less_silica_eV": -1.163, "slab_gap_eV": 3.855, "highest_filled_state_shares": {"O": 0.95, "Si": 0.0, "Hf": 0.03, "Ga": 0.0, "Ge": 0.01}, "lowest_empty_state_shares": {"O": 0.56, "Si": 0.05, "Hf": 0.07, "Ga": 0.28, "Ge": 0.03}, "threshold_shift_V": -0.463, "largest_force_left_eV_per_angstrom": 0.079, "dopants": {"Ga": {"effective_coordination_number": 4.11, "oxygen_bond_angstrom": 1.878, "share_of_its_oxygens_on_Si": 0.32, "share_of_its_oxygens_on_Hf": 0.63}, "Ge": {"effective_coordination_number": 3.93, "oxygen_bond_angstrom": 1.762, "share_of_its_oxygens_on_Si": 0.5, "share_of_its_oxygens_on_Hf": 0.38}}, "Si_O_Si_bridges": 43, "oxygens_on_one_Si": 10, "O_O_bonds": 0}, "structure_from_the_learned_potentials": {"cell_angstrom": [10.5, 10.5, 29.0], "elements": "O Si O O O O O O O O O O O Si Si Si O O Si Si O O O O Si Si O Si Si O Si O Si O O O O Si O Si Si O O O Si O O O O O Si O O O O O O O Si O Si O Si O O Si Si Si Si O O O O Hf O O O Hf O O O Hf O O Hf O O Hf Hf O O Hf O O O O Hf O O O O Hf Hf O Hf O Hf Hf O Hf O O O Hf O O Hf O O Hf O O O Hf Hf O Hf O O O O Hf Hf O O Hf O O O O O Hf O O Ga O Ga Ge O O O O Ga O O O O O Ga O Ga O O Ga Ge", "tags": "100110001110111100110010000011100110110001111101011010011110000111001100121121222111221122211111122121222221211212221121221121112212211221112221111111111111111111111", "positions_angstrom": [[10.196, 10.206, 12.275], [8.002, 7.991, 6.191], [7.133, 3.147, 7.562], [7.857, 6.555, 9.668], [5.486, 5.841, 14.982], [8.863, 3.274, 5.654], [6.727, 7.056, 5.804], [1.797, 2.548, 8.641], [1.944, 7.256, 13.679], [6.651, 6.238, 12.686], [3.932, 5.616, 12.972], [3.029, 1.208, 6.727], [2.031, 1.031, 12.589], [6.568, 0.584, 11.123], [2.35, 5.953, 12.687], [5.239, 6.48, 13.446], [7.755, 9.486, 5.529], [6.931, 1.698, 5.305], [10.489, 4.031, 11.969], [5.949, 1.664, 13.98], [6.109, 5.636, 7.937], [7.339, 0.576, 7.665], [3.507, 8.116, 10.08], [2.779, 5.827, 8.542], [5.842, 5.8, 6.35], [6.678, 1.872, 8.432], [9.803, 2.257, 8.11], [6.895, 0.259, 6.106], [4.72, 9.089, 9.627], [7.282, 4.178, 16.026], [5.83, 4.224, 15.42], [10.271, 7.116, 8.322], [10.006, 3.238, 6.791], [4.459, 0.96, 14.0], [0.194, 3.787, 10.353], [5.298, 10.439, 6.109], [2.33, 6.159, 11.08], [0.494, 1.099, 11.998], [10.113, 4.796, 7.237], [2.876, 5.554, 6.943], [8.895, 7.682, 8.98], [7.01, 1.705, 10.001], [0.427, 1.196, 10.373], [5.236, 10.248, 10.653], [9.092, 9.206, 11.594], [2.326, 2.28, 14.937], [8.03, 8.326, 7.775], [2.429, 5.42, 15.526], [1.516, 6.285, 6.358], [6.405, 1.445, 12.458], [2.844, 1.096, 14.014], [4.183, 9.732, 8.274], [7.701, 9.997, 11.448], [0.881, 2.665, 6.142], [4.234, 6.1, 6.219], [9.44, 8.719, 10.087], [7.056, 1.232, 15.076], [4.812, 8.039, 13.535], [3.398, 6.488, 9.918], [3.01, 3.944, 6.749], [10.464, 6.344, 6.898], [6.355, 4.455, 5.534], [4.367, 0.51, 7.312], [0.093, 6.384, 16.934], [0.649, 8.64, 16.174], [6.247, 6.523, 9.291], [2.219, 2.569, 7.061], [7.271, 3.165, 5.949], [0.369, 2.471, 9.381], [5.941, 8.115, 9.243], [9.401, 7.14, 5.892], [5.075, 1.674, 8.215], [5.149, 6.598, 17.816], [9.073, 9.948, 23.267], [3.795, 9.786, 19.889], [0.408, 9.692, 19.916], [5.573, 8.484, 21.874], [9.011, 5.609, 19.591], [2.073, 0.707, 21.687], [2.074, 3.232, 21.876], [7.324, 0.741, 23.643], [7.348, 8.326, 18.09], [9.167, 4.963, 12.117], [3.946, 7.066, 20.111], [7.322, 7.366, 22.164], [3.821, 5.992, 23.635], [5.499, 9.21, 18.101], [4.145, 3.016, 18.302], [2.074, 9.949, 23.269], [3.824, 8.8, 23.695], [9.071, 0.702, 21.684], [5.551, 0.282, 19.528], [7.359, 1.722, 20.033], [7.246, 7.102, 19.98], [3.356, 7.759, 16.07], [7.429, 4.561, 20.197], [9.031, 5.17, 16.335], [3.823, 0.742, 23.639], [2.073, 8.482, 21.876], [9.856, 0.572, 15.308], [5.574, 5.958, 21.682], [2.063, 5.479, 19.658], [3.823, 2.117, 22.168], [9.073, 3.227, 21.879], [5.573, 4.701, 23.264], [7.32, 3.552, 23.694], [3.822, 7.368, 22.166], [0.197, 2.831, 18.143], [7.322, 8.8, 23.69], [3.818, 8.218, 18.466], [3.618, 1.847, 19.924], [0.324, 3.549, 23.694], [8.22, 6.41, 17.812], [5.574, 9.95, 23.267], [9.075, 8.479, 21.876], [0.32, 5.99, 23.644], [9.116, 0.192, 19.58], [3.832, 4.542, 19.685], [9.076, 5.951, 21.683], [2.015, 0.332, 19.539], [2.067, 5.956, 21.685], [3.824, 3.551, 23.693], [0.25, 6.94, 19.951], [0.523, 8.125, 18.263], [0.323, 7.362, 22.169], [10.348, 2.503, 12.568], [5.671, 5.65, 19.63], [2.169, 3.548, 17.755], [0.324, 8.798, 23.695], [7.322, 5.993, 23.635], [7.329, 9.748, 19.666], [2.073, 4.7, 23.267], [7.322, 2.114, 22.169], [2.414, 10.164, 14.765], [8.904, 3.928, 18.187], [0.324, 2.114, 22.168], [5.573, 3.234, 21.873], [7.591, 9.426, 16.414], [5.894, 3.987, 18.432], [0.239, 1.765, 19.919], [5.576, 0.708, 21.687], [9.073, 4.699, 23.267], [0.321, 0.739, 23.639], [0.371, 4.426, 19.524], [0.906, 10.454, 16.065], [9.243, 9.015, 18.302], [3.282, 8.523, 14.385], [8.406, 6.299, 12.968], [8.788, 1.292, 17.752], [1.225, 1.052, 17.578], [1.226, 4.756, 12.824], [0.0, 3.687, 16.185], [7.404, 3.114, 18.896], [2.29, 6.723, 18.156], [5.345, 1.467, 17.973], [4.494, 4.068, 16.375], [4.957, 5.952, 10.161], [2.159, 9.311, 18.133], [1.385, 6.985, 15.699], [5.673, 3.261, 14.15], [4.062, 6.008, 16.376], [8.872, 6.108, 14.612], [8.965, 7.882, 12.511], [1.83, 3.737, 15.858], [8.314, 0.47, 16.114]]}, "structure_after_r2SCAN": {"cell_angstrom": [10.5, 10.5, 29.0], "elements": "O Si O O O O O O O O O O O Si Si Si O O Si Si O O O O Si Si O Si Si O Si O Si O O O O Si O Si Si O O O Si O O O O O Si O O O O O O O Si O Si O Si O O Si Si Si Si O O O O Hf O O O Hf O O O Hf O O Hf O O Hf Hf O O Hf O O O O Hf O O O O Hf Hf O Hf O Hf Hf O Hf O O O Hf O O Hf O O Hf O O O Hf Hf O Hf O O O O Hf Hf O O Hf O O O O O Hf O O Ga O Ga Ge O O O O Ga O O O O O Ga O Ga O O Ga Ge", "tags": "100110001110111100110010000011100110110001111101011010011110000111001100121121222111221122211111122121222221211212221121221121112212211221112221111111111111111111111", "positions_angstrom": [[9.998, 10.084, 12.28], [8.002, 7.991, 6.191], [7.133, 3.147, 7.562], [7.83, 6.563, 9.665], [5.11, 5.434, 14.979], [8.863, 3.274, 5.654], [6.727, 7.056, 5.804], [1.797, 2.548, 8.641], [1.687, 6.951, 13.632], [6.412, 6.002, 12.727], [3.71, 5.322, 12.91], [3.029, 1.208, 6.727], [1.8, 0.826, 12.6], [6.468, 0.491, 11.092], [2.155, 5.723, 12.604], [4.986, 6.172, 13.477], [7.755, 9.486, 5.529], [6.931, 1.698, 5.305], [10.265, 3.876, 11.89], [5.618, 1.278, 13.955], [6.109, 5.636, 7.937], [7.339, 0.576, 7.665], [3.444, 8.074, 10.077], [2.779, 5.827, 8.542], [5.842, 5.8, 6.35], [6.678, 1.872, 8.432], [9.803, 2.257, 8.11], [6.895, 0.259, 6.106], [4.652, 9.046, 9.619], [6.853, 3.732, 15.937], [5.384, 3.807, 15.383], [10.271, 7.116, 8.322], [10.006, 3.238, 6.791], [4.168, 0.5, 13.927], [0.074, 3.683, 10.303], [5.298, 10.439, 6.109], [2.241, 6.082, 11.032], [0.304, 0.952, 11.956], [10.113, 4.796, 7.237], [2.876, 5.554, 6.943], [8.895, 7.682, 8.98], [6.959, 1.644, 10.015], [0.38, 1.09, 10.331], [5.116, 10.206, 10.643], [8.924, 9.054, 11.621], [2.086, 1.847, 15.035], [8.03, 8.326, 7.775], [1.983, 4.963, 15.407], [1.516, 6.285, 6.358], [6.226, 1.238, 12.476], [2.564, 0.715, 14.033], [4.183, 9.732, 8.274], [7.556, 9.85, 11.371], [0.881, 2.665, 6.142], [4.234, 6.1, 6.219], [9.43, 8.644, 10.14], [6.664, 0.808, 15.084], [4.547, 7.718, 13.637], [3.364, 6.447, 9.933], [3.01, 3.944, 6.749], [10.464, 6.344, 6.898], [6.355, 4.455, 5.534], [4.367, 0.51, 7.312], [-0.34, 5.873, 16.822], [0.224, 8.145, 16.069], [6.22, 6.513, 9.298], [2.219, 2.569, 7.061], [7.271, 3.165, 5.949], [0.361, 2.388, 9.364], [5.888, 8.094, 9.228], [9.401, 7.14, 5.892], [5.075, 1.674, 8.215], [4.696, 6.03, 17.766], [8.54, 9.292, 23.168], [3.297, 9.176, 19.823], [-0.092, 9.092, 19.814], [5.04, 7.828, 21.775], [8.507, 5.015, 19.496], [1.54, 0.051, 21.588], [1.541, 2.577, 21.776], [6.791, 0.085, 23.544], [6.843, 7.742, 18.001], [8.95, 4.817, 12.009], [3.407, 6.426, 20.018], [6.79, 6.71, 22.064], [3.289, 5.336, 23.536], [4.998, 8.628, 18.011], [3.625, 2.42, 18.189], [1.541, 9.294, 23.169], [3.292, 8.144, 23.596], [8.538, 0.046, 21.585], [5.04, -0.314, 19.416], [6.824, 1.106, 19.916], [6.729, 6.481, 19.876], [2.943, 7.295, 16.064], [6.931, 3.947, 20.1], [8.618, 4.663, 16.224], [3.291, 0.086, 23.539], [1.541, 7.826, 21.777], [9.421, 0.036, 15.247], [5.041, 5.302, 21.583], [1.576, 4.865, 19.529], [3.29, 1.461, 22.069], [8.54, 2.572, 21.78], [5.041, 4.045, 23.165], [6.787, 2.896, 23.594], [3.289, 6.712, 22.066], [-0.3, 2.267, 18.068], [6.789, 8.144, 23.591], [3.321, 7.641, 18.407], [3.102, 1.243, 19.822], [-0.208, 2.893, 23.594], [7.776, 5.848, 17.714], [5.041, 9.295, 23.168], [8.542, 7.823, 21.776], [-0.212, 5.334, 23.544], [8.617, -0.423, 19.495], [3.341, 3.918, 19.598], [8.544, 5.295, 21.584], [1.523, -0.259, 19.455], [1.535, 5.3, 21.586], [3.291, 2.895, 23.594], [-0.262, 6.336, 19.84], [0.022, 7.55, 18.171], [-0.21, 6.706, 22.07], [10.114, 2.35, 12.486], [5.162, 5.017, 19.543], [1.663, 3.092, 17.713], [-0.209, 8.143, 23.596], [6.79, 5.337, 23.536], [6.825, 9.138, 19.564], [1.54, 4.044, 23.168], [6.789, 1.458, 22.07], [2.067, 9.772, 14.728], [8.413, 3.346, 18.068], [-0.209, 1.458, 22.068], [5.04, 2.578, 21.774], [7.098, 8.896, 16.324], [5.391, 3.336, 18.353], [-0.284, 1.16, 19.822], [5.043, 0.052, 21.587], [8.541, 4.043, 23.168], [-0.212, 0.083, 23.54], [-0.148, 3.83, 19.453], [0.494, 9.952, 15.984], [8.741, 8.426, 18.198], [2.978, 8.155, 14.432], [8.17, 6.098, 12.93], [8.344, 0.707, 17.684], [0.808, 0.535, 17.498], [1.023, 4.557, 12.698], [-0.445, 3.154, 16.089], [6.932, 2.521, 18.808], [1.821, 6.14, 18.05], [4.764, 0.839, 17.846], [4.042, 3.629, 16.32], [4.93, 5.931, 10.168], [1.662, 8.737, 18.058], [0.961, 6.524, 15.592], [5.212, 2.843, 14.123], [3.585, 5.523, 16.323], [8.593, 5.728, 14.55], [8.71, 7.715, 12.519], [1.376, 3.299, 15.818], [7.88, -0.083, 16.054]]}, "run_times": ["melt and quench of 2 cells with the learned potential PET-MAD, 64 runs (165 atoms): 2,608 to 5,691 s each on 4 vCPUs (AMD EPYC, Intel Xeon).", "r²SCAN relaxation, 128 runs (165 atoms): 103 to 816 s each on 16 vCPUs (AMD EPYC, Intel Xeon).", "HSE06 single point, 4 runs (165 atoms): 396 to 759 s each on 16 vCPUs (AMD EPYC)."]}